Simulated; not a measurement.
{"formula": "Hf5Co4Zn", "space_group": "P4/mmm", "property": "relaxed structure and formation energy", "method": {"name": "r²SCAN", "program": "dft", "known_error": "On magnetic metals in our tests, it missed measured formation enthalpies by 0.08 eV per atom and volumes by 2% on average. Its competing phases and elements may have used any of our builds. Put on one zero, their energies agreed within 0.13 meV per atom in nine of ten, but about one magnetic run in fifty ended in another state."}, "notes": ["A learned potential took the relaxation's first steps, and DFT finished it. No distortion of lower symmetry was looked for, except any that an order of spins or orbitals brings, so the crystal may be unstable against one.", "The values with spin–orbit coupling rest on a further run, with no atom moved and the spins started along c. All the others leave it out.", "The hull is built from a list of measured and predicted phases of these elements, in the same method. Most of those were relaxed by a learned potential and then loosely by DFT, which in a few left the potential's cell as it was.", "In our tests the cohesive energies of 22 transition metals missed by 0.4 eV per atom on average, and a compound carries its elements' errors in proportion.", "The states at the Fermi level are averaged over about 0.1 eV.", "A label such as Hf1 counts that element's sites, in the structure's order.", "The formation energy is relative to hcp Hf, ferromagnetic fcc Co (lower in r²SCAN than its usual form) and hcp Zn.", "Our list of phases has no other structure of this formula, so none was compared.", "r²SCAN puts the magnetic metals Cr, Fe and Co too low in energy beside many of their compounds, so one that has been made can seem unstable, most of all where that element is among its competing phases. In our tests, the formation energies of CoSb, Co₂P, Zr₂Co, HfCo₂, FeGe, FeSi and Cr₃Si lay about 0.1 to 0.2 eV per atom above measured ones, but those of Pt's alloys with Cr or Fe (CrPt₃, FePt, FePt₃ and Fe₃Pt) lay about as far below.", "r²SCAN can give a metal moments that are too large, or that the real one lacks, and can choose the wrong order."], "caution": "Some of these results are doubtful; see the notes after them.", "structure": {"cell": {"a": 3.18, "c": 16.109}, "sites": [["Hf", "1a", 0, 0, 0], ["Hf", "2g", 0, 0, 0.1962], ["Hf", "2g", 0, 0, 0.3925], ["Co", "2h", 0.5, 0.5, 0.098], ["Co", "2h", 0.5, 0.5, 0.2957], ["Zn", "1d", 0.5, 0.5, 0.5]], "relaxed_in": "r²SCAN", "before_relaxation": {"source": "a calculated one from the Alexandria database", "space_group": "P4/mmm", "cell": {"a": 3.184, "c": 15.966}, "sites": [["Hf", "1a", 0, 0, 0], ["Hf", "2g", 0, 0, 0.1962], ["Hf", "2g", 0, 0, 0.3903], ["Co", "2h", 0.5, 0.5, 0.0986], ["Co", "2h", 0.5, 0.5, 0.2943], ["Zn", "1d", 0.5, 0.5, 0.5]]}}, "values": {"formation_energy_eV_per_atom": -0.369, "energy_above_hull_meV_per_atom": 10, "cohesive_energy_eV_per_atom": 5.59, "band_gap_eV": 0.0, "states_at_fermi_level_per_eV_per_atom": 0.4, "unenhanced_sommerfeld_coefficient_mJ_per_K2_per_mol_of_atoms": 0.93, "density_g_per_cm3": 12.17, "volume_Å3_per_atom": 16.29, "magnetic_order": "antiferromagnetic", "kind_of_order_is_decided_in_this_method": false, "net_moment_μB_per_formula_unit": 0.0, "formation_energy_with_spin_orbit_eV_per_atom": -0.376, "band_gap_with_spin_orbit_eV": 0.0, "states_at_fermi_level_with_spin_orbit_per_eV_per_atom": 0.39, "dimensions_of_bonding": 3, "is_polar": false, "nearest_neighbours_Å": {"Hf–Co": 2.74, "Hf–Zn": 2.84}, "neighbours": {"Hf1": "8 Co at 2.75 Å and 6 Hf (2 at 3.16 and 4 at 3.18 Å)", "Hf2": "8 Co (4 at 2.75 and 4 at 2.76 Å) and 6 Hf (2 at 3.16 and 4 at 3.18 Å)", "Hf3": "4 Co at 2.74 Å, 4 Zn at 2.84 Å and 6 Hf (1 at 3.16, 4 at 3.18 and 1 at 3.46 Å)", "Co1": "8 Hf at 2.75 Å and 6 Co (1 at 3.16, 4 at 3.18 and 1 at 3.19 Å)", "Co2": "8 Hf (4 at 2.74 and 4 at 2.76 Å), 5 Co (4 at 3.18 and 1 at 3.19 Å) and 1 Zn at 3.29 Å", "Zn": "8 Hf at 2.84 Å, 4 Zn at 3.18 Å and 2 Co at 3.29 Å"}, "lowest_mixture_of_other_formulas": [{"formula": "HfCo", "space_group": "Pm-3m", "share_of_atoms": 0.8, "formation_energy_eV_per_atom": -0.412, "structure_is_from": "the Materials Project"}, {"formula": "Hf6Zn7", "space_group": "R-3m", "share_of_atoms": 0.163, "formation_energy_eV_per_atom": -0.256, "structure_is_from": "OQMD"}, {"formula": "Hf2Zn", "space_group": "I4/mmm", "share_of_atoms": 0.037, "formation_energy_eV_per_atom": -0.202, "structure_is_from": "the Materials Project"}], "energy_above_that_mixture_meV_per_atom": 10}, "notes_on_the_results": {"notes": ["The magnetic order is undecided, since the lowest states are too close to rank with confidence."]}, "run_times": {"relaxation_and_ground_state": ["The learned potential PET-OMat, first guess at the structure, which DFT may not use (10 atoms): 6 s on 4 vCPUs (AMD EPYC).", "r²SCAN single point, 7 runs (10 atoms): from 10 s (50 k-points, spin-polarised) to 52 s (512 k-points, spin-polarised) on 4 vCPUs (Intel Xeon), summing to 3.8 min.", "r²SCAN single point, 23 runs (spin-polarised): from 12 s (20 atoms, 128 k-points, light settings) to 81 s (40 atoms, 144 k-points) on 16 vCPUs (AMD EPYC), summing to 7.3 min.", "r²SCAN relaxation, 4 runs (spin-polarised): from 13 s (10 atoms, 288 k-points, 5 steps) to 6.3 min (40 atoms, 144 k-points, 4 steps) on 16 vCPUs, summing to 8.9 min.", "r²SCAN single point with band energies (20 atoms, 256 k-points, bands at 113 k-points, spin-polarised): 45 s on 16 vCPUs (AMD EPYC).", "r²SCAN single point with density of states (20 atoms, 81 k-points, 648-point k-mesh for the density of states, spin-polarised): 25 s on 16 vCPUs (AMD EPYC).", "r²SCAN+SOC single point with density of states (20 atoms, 81 k-points, 648-point k-mesh for the density of states): 2.1 min on 16 vCPUs (AMD EPYC).", "Together these used 5.5 vCPU-hours."]}}